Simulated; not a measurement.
{"formula": "Li2PbRuCl8", "space_group": "P-1", "property": "band gap", "method": {"name": "HSE06, without phonons or spin–orbit coupling", "program": "dft", "known_error": "In our one test on a magnet of a 4d or 5d metal HSE06's gap was about 2 eV wider than the measured one, and in 44 magnetic insulators of 3d metals it missed by 0.7 eV on average."}, "notes": ["Whether the gap is direct is judged in the zone of the magnetic cell, which is twice as large as the crystal's primitive cell and folds its bands.", "Spin–orbit coupling, which is left out, may change this gap.", "The remaining notes are on the crystal's structure and ground state.", "The magnetic orders were compared without spin–orbit coupling, which is strong on Ru, and can change which is lowest.", "r²SCAN+rVV10 can choose the wrong magnetic order, or give one to a crystal that really has none."], "values": {"band_gap_eV": 1.44, "gap_type": "indirect", "least_direct_gap_eV": 1.56, "band_gap_with_spin_orbit_eV": null}, "structure": {"cell": {"a": 6.116, "b": 6.322, "c": 8.067, "alpha": 67.8, "beta": 89.27, "gamma": 79.83}, "sites": [["Li", "2i", 0.4675, 0.3212, 0.1938], ["Pb", "1a", 0, 0, 0], ["Ru", "1b", 0, 0, 0.5], ["Cl", "2i", 0.076, 0.2715, 0.2177], ["Cl", "2i", 0.1423, 0.2128, 0.6407], ["Cl", "2i", 0.3462, 0.7751, 0.5193], ["Cl", "2i", 0.4339, 0.7256, 0.0734]], "relaxed_in": "r²SCAN+rVV10", "starting_structure": "a calculated one from the Alexandria database"}, "ground_state": {"method": "r²SCAN+rVV10", "program": "dft", "energy_above_hull_meV_per_atom": 59, "band_gap_eV": 0.32, "band_gap_with_spin_orbit_eV": 0.3, "magnetic_order": "antiferromagnetic"}, "notes_on_the_results": {"notes": ["HSE06 with spin–orbit coupling isn't set up here for magnets. The change that the coupling makes in r²SCAN+rVV10 would leave a gap of 1.43 eV, but what it does to this partly filled shell there needn't hold in HSE06."]}, "run_times": {"this_property": ["HSE06 single point with band energies (24 atoms, 18 k-points, bands at 8 k-points, spin-polarised): 54 s on 32 vCPUs (Intel Xeon)."]}}